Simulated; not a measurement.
{"material": "amorphous SiO₂/largely crystalline HfO₂ with an oxide layer of 50% Tb and 50% Ti", "family": "dipole layers between amorphous silica and largely crystalline hafnia", "design": {"dopant": "Tb", "codopant": "Ti", "share": 50}, "added_cations_1e14_per_cm2": {"Tb": 3.63, "Ti": 3.63}, "method": "Learned potentials made this structure. NEP89 quenched the two films, and PET-MAD relaxed them, and then, with every mass set to 25 u, melted the middle of the stack at 5000 K, held it at 3200 K for 4.5 ps, cooled it to 1400 K in 9 ps and then to 100 K, and relaxed it. r²SCAN in our DFT code at 500 eV (PAW, Γ point, dipole correction) then relaxed it for up to 12 steps, towards 0.12 eV/Å. Atoms tagged 0 stayed where the potentials put them, and those tagged 2 moved as one body. The undoped stacks' and crystalline oxides' values were calculated beforehand in our DFT code, with the same PAW files. A threshold shift is the vacuum step of a blank, which is the same stack with a layer of HfO₂, less this stack's. The learned potential is poor for open 4f shells, so it melted Y in place of Tb, and only the DFT relaxation tells the two apart. There Tb is trivalent, with its 4f electrons held in the core, so their levels are left out of the gap.", "check_against_measurements": "This method missed its check: for six elements, differences between mean shifts were 0.32 V off, where 0.25 was allowed and predicting no change gives 0.44. That supports a large change's direction, and not its size. The other quantities are unchecked. No measured shift was compared for Tb. Measured with Ti alone, in other stacks: about +0.25 V for 1 nm of its oxide (Maeng et al., Applied Physics Letters 96, 082905, 2010).", "limits": "There is no silicon channel, gate metal or fixed charge, and the layer was put at the interface by hand. The potentials have no explicit long-range electrostatics. PET-MAD's energies favour large dipoles more than r²SCAN's do, so it probably exaggerates differences between layers. The slab's free faces can set its gap. The melt's height is fixed by an assumed volume for each oxide, which the added thickness mostly repeats.", "note": "This is one small glass. Its step scatters from glass to glass by 0.6 to 1.2 V, depending on the layer, so only the mean of many is a prediction. A state's shares are as our DFT code divides it among the atoms, and another division would give other shares.", "caution": "Some of these results are doubtful; see the notes after them.", "zero_of_the_shifts": "The blank only adds HfO₂ to HfO₂, which should shift nothing, yet its vacuum step lies 0.26 ± 0.05 V from that of the stack with no layer, for an unknown cause. So the zero of these shifts is unsure by about that much, and those from the blank were mostly more negative than the measured ones. This layer's mean shift is negative from the blank and positive from the stack with no layer, so the calculation doesn't show which way it moves a threshold.", "threshold_shift_of_all_cells_V": {"mean": -0.234, "standard_error": 0.068, "cells": 128, "mean_from_the_stack_with_no_layer": 0.031}, "r2SCAN": {"vacuum_step_hafnia_less_silica_eV": -2.912, "slab_gap_eV": 3.042, "highest_filled_state_shares": {"O": 0.94, "Si": 0.04, "Hf": 0.0, "Tb": 0.01, "Ti": 0.02}, "lowest_empty_state_shares": {"O": 0.4, "Si": 0.0, "Hf": 0.59, "Tb": 0.0, "Ti": 0.01}, "threshold_shift_V": 1.267, "largest_force_left_eV_per_angstrom": 0.111, "dopants": {"Tb": {"effective_coordination_number": 5.51, "oxygen_bond_angstrom": 2.306, "share_of_its_oxygens_on_Si": 0.47, "share_of_its_oxygens_on_Hf": 0.35}, "Ti": {"effective_coordination_number": 4.05, "oxygen_bond_angstrom": 1.848, "share_of_its_oxygens_on_Si": 0.31, "share_of_its_oxygens_on_Hf": 0.5}}, "Si_O_Si_bridges": 39, "oxygens_on_one_Si": 18, "O_O_bonds": 0}, "structure_from_the_learned_potentials": {"cell_angstrom": [10.5, 10.5, 29.0], "elements": "O O O O O O Si Si Si O O O Si O Si Si Si Si O O O O O Si O O O Si O O Si O O O Si O O O Si O O Si O O O O O Si Si O Si O O O O O Si O O Si O Si O Si Si Si O O Si O O O O Hf Hf O Hf Hf O O Hf O O O Hf O O O O O O O Hf O Hf O O O O O Hf Hf O O O Hf Hf Hf O Hf O Hf O O O Hf O Hf O O O O O Hf O O O O O Hf O O Hf O Hf O O O Hf O O Hf Hf O O Tb O O O O Ti Ti O O O O Tb O O O Tb Ti O Tb O Ti", "tags": "1100110000001101000110000111010110110110110000010000101110000101010101111222211212222121212221212122212221121111211212122121111222121111111122121111111111111111111111", "positions_angstrom": [[7.708, 5.356, 11.909], [3.754, 5.426, 10.675], [2.245, 6.961, 5.937], [9.739, 0.756, 5.15], [2.549, 2.973, 11.562], [9.392, 10.014, 11.611], [4.377, 3.445, 6.718], [8.325, 4.834, 6.499], [2.793, 5.748, 6.866], [3.972, 4.904, 6.086], [1.731, 2.239, 8.789], [9.006, 8.667, 5.478], [6.757, 9.076, 16.492], [7.662, 8.017, 11.448], [6.05, 4.673, 8.727], [0.463, 9.954, 11.272], [5.438, 9.182, 6.555], [8.047, 7.608, 6.275], [8.058, 1.578, 6.921], [0.578, 3.124, 13.55], [3.9, 7.97, 10.303], [2.16, 9.079, 7.688], [0.265, 2.458, 6.727], [9.608, 6.411, 8.51], [4.755, 3.789, 8.279], [6.731, 3.891, 9.982], [10.034, 5.328, 15.077], [2.826, 10.263, 15.515], [3.973, 8.956, 5.88], [9.678, 6.905, 12.643], [6.451, 1.424, 6.799], [1.136, 0.916, 11.061], [1.82, 5.261, 12.69], [10.213, 9.863, 7.358], [8.587, 6.653, 11.502], [0.364, 3.494, 10.877], [1.187, 9.284, 5.28], [5.686, 6.175, 9.203], [7.534, 1.397, 13.242], [9.506, 5.06, 7.612], [9.298, 6.268, 10.081], [1.246, 3.786, 12.258], [5.422, 9.258, 8.198], [1.712, 4.614, 7.337], [3.032, 2.526, 6.605], [6.487, 8.022, 6.148], [5.645, 2.652, 6.087], [4.147, 6.596, 9.577], [9.346, 2.083, 6.061], [3.34, 6.514, 8.178], [2.411, 8.58, 6.152], [6.914, 4.845, 7.346], [7.612, 2.641, 12.175], [8.411, 7.38, 7.884], [0.571, 9.325, 9.818], [3.877, 7.046, 12.941], [1.49, 2.35, 10.404], [0.404, 7.352, 8.281], [8.251, 6.157, 5.562], [1.647, 2.975, 7.36], [6.047, 0.08, 5.995], [7.828, 9.64, 11.357], [5.942, 1.275, 8.332], [6.901, 3.993, 11.591], [10.173, 9.781, 5.737], [5.739, 10.445, 9.303], [8.738, 3.546, 5.577], [7.234, 10.124, 9.943], [0.667, 8.96, 8.302], [5.51, 4.137, 12.482], [4.686, 0.066, 10.506], [5.378, 9.741, 17.067], [7.008, 1.451, 17.936], [2.033, 4.49, 22.317], [9.03, 4.484, 22.323], [0.281, 0.349, 22.026], [0.286, 7.074, 23.418], [7.294, 8.552, 19.646], [6.032, 10.292, 20.097], [7.284, 5.599, 22.038], [5.823, 1.264, 16.294], [7.284, 0.35, 22.032], [5.536, 5.93, 23.85], [0.266, 3.071, 21.834], [3.782, 1.821, 23.418], [8.955, 1.074, 13.932], [2.031, 0.681, 23.835], [2.669, 9.403, 17.012], [5.53, 3.118, 23.803], [2.119, 9.698, 19.982], [2.041, 8.374, 23.782], [3.8, 8.323, 21.83], [0.277, 1.822, 23.417], [6.469, 7.877, 15.444], [3.791, 7.076, 23.418], [1.524, 1.738, 19.464], [9.037, 8.371, 23.795], [5.594, 3.296, 16.407], [2.037, 5.934, 23.841], [2.025, 3.12, 23.784], [5.536, 9.736, 22.314], [0.205, 0.133, 19.508], [9.033, 0.676, 23.843], [3.786, 0.35, 22.024], [5.541, 8.372, 23.793], [3.821, 9.714, 18.662], [3.871, 6.781, 20.112], [5.536, 4.485, 22.326], [4.206, 4.966, 14.44], [3.505, 2.642, 19.71], [2.088, 4.185, 20.302], [5.6, 4.58, 18.048], [5.528, 0.676, 23.841], [4.02, 1.087, 18.592], [2.411, 6.839, 18.832], [7.28, 1.822, 23.425], [5.627, 2.92, 19.675], [9.032, 9.735, 22.316], [3.57, 3.878, 18.209], [9.039, 5.928, 23.847], [3.79, 3.071, 21.837], [0.378, 4.658, 18.24], [3.788, 5.598, 22.033], [0.742, 8.213, 16.917], [6.951, 5.121, 14.823], [8.368, 6.92, 19.846], [9.085, 4.404, 20.185], [9.024, 3.119, 23.801], [7.278, 3.069, 21.84], [2.034, 9.74, 22.31], [9.351, 1.727, 19.652], [0.283, 5.596, 22.032], [2.305, 5.279, 17.397], [10.438, 10.01, 17.657], [7.13, 1.554, 19.823], [5.252, 5.416, 19.95], [7.545, 10.362, 15.866], [8.905, 9.722, 20.172], [9.78, 0.441, 15.603], [5.063, 8.145, 19.374], [0.28, 8.321, 21.832], [7.289, 7.076, 23.425], [0.256, 3.318, 19.707], [7.29, 8.32, 21.835], [9.948, 2.268, 16.211], [0.897, 7.21, 13.695], [7.034, 10.492, 12.536], [1.26, 0.145, 15.239], [2.03, 6.87, 15.958], [3.903, 0.953, 15.666], [9.058, 5.691, 18.782], [0.254, 3.679, 15.273], [7.604, 5.274, 17.706], [1.844, 3.992, 15.972], [9.937, 6.927, 17.605], [7.613, 8.412, 17.685], [8.382, 6.52, 15.782], [10.13, 8.37, 15.316], [3.38, 9.142, 14.459], [4.461, 5.951, 17.153], [3.679, 9.222, 11.902], [5.736, 3.964, 14.53], [6.423, 1.944, 14.37], [4.315, 7.124, 15.206], [1.386, 9.071, 12.281], [3.789, 5.322, 12.471]]}, "structure_after_r2SCAN": {"cell_angstrom": [10.5, 10.5, 29.0], "elements": "O O O O O O Si Si Si O O O Si O Si Si Si Si O O O O O Si O O O Si O O Si O O O Si O O O Si O O Si O O O O O Si Si O Si O O O O O Si O O Si O Si O Si Si Si O O Si O O O O Hf Hf O Hf Hf O O Hf O O O Hf O O O O O O O Hf O Hf O O O O O Hf Hf O O O Hf Hf Hf O Hf O Hf O O O Hf O Hf O O O O O Hf O O O O O Hf O O Hf O Hf O O O Hf O O Hf Hf O O Tb O O O O Ti Ti O O O O Tb O O O Tb Ti O Tb O Ti", "tags": "1100110000001101000110000111010110110110110000010000101110000101010101111222211212222121212221212122212221121111211212122121111222121111111122121111111111111111111111", "positions_angstrom": [[7.668, 5.433, 11.823], [3.759, 5.453, 10.641], [2.245, 6.961, 5.937], [9.739, 0.756, 5.15], [2.594, 2.954, 11.527], [9.402, 10.047, 11.569], [4.377, 3.445, 6.718], [8.325, 4.834, 6.499], [2.793, 5.748, 6.866], [3.972, 4.904, 6.086], [1.731, 2.239, 8.789], [9.006, 8.667, 5.478], [6.947, 9.271, 16.163], [7.654, 8.076, 11.464], [6.05, 4.673, 8.727], [0.465, 9.975, 11.25], [5.438, 9.182, 6.555], [8.047, 7.608, 6.275], [8.058, 1.578, 6.921], [0.65, 3.13, 13.531], [3.945, 7.998, 10.272], [2.16, 9.079, 7.688], [0.265, 2.458, 6.727], [9.608, 6.411, 8.51], [4.755, 3.789, 8.279], [6.782, 3.872, 9.916], [10.302, 5.475, 14.968], [3.032, 10.478, 15.279], [3.973, 8.956, 5.88], [9.563, 6.937, 12.783], [6.451, 1.424, 6.799], [1.191, 0.91, 11.067], [1.86, 5.237, 12.618], [10.213, 9.863, 7.358], [8.586, 6.72, 11.516], [0.393, 3.473, 10.862], [1.187, 9.284, 5.28], [5.708, 6.176, 9.213], [7.664, 1.515, 13.12], [9.506, 5.06, 7.612], [9.354, 6.35, 10.116], [1.295, 3.76, 12.219], [5.422, 9.258, 8.198], [1.712, 4.614, 7.337], [3.032, 2.526, 6.605], [6.487, 8.022, 6.148], [5.645, 2.652, 6.087], [4.174, 6.624, 9.548], [9.346, 2.083, 6.061], [3.34, 6.514, 8.178], [2.411, 8.58, 6.152], [6.914, 4.845, 7.346], [7.731, 2.725, 12.035], [8.411, 7.38, 7.884], [0.588, 9.342, 9.808], [3.728, 7.11, 12.85], [1.52, 2.337, 10.386], [0.404, 7.352, 8.281], [8.251, 6.157, 5.562], [1.647, 2.975, 7.36], [6.047, 0.08, 5.995], [7.834, 9.693, 11.334], [5.942, 1.275, 8.332], [6.94, 4.036, 11.502], [10.173, 9.781, 5.737], [5.753, 10.454, 9.277], [8.738, 3.546, 5.577], [7.246, 10.138, 9.914], [0.667, 8.96, 8.302], [5.544, 4.159, 12.388], [4.706, 0.134, 10.47], [5.58, 9.913, 16.803], [7.255, 1.555, 17.69], [2.196, 4.811, 21.94], [9.193, 4.805, 21.946], [0.444, 0.67, 21.648], [0.449, 7.394, 23.041], [7.451, 8.812, 19.276], [6.091, 10.544, 19.779], [7.447, 5.92, 21.661], [5.977, 1.462, 16.11], [7.447, 0.671, 21.655], [5.698, 6.251, 23.472], [0.428, 3.391, 21.457], [3.945, 2.142, 23.041], [9.124, 1.242, 13.735], [2.194, 1.002, 23.458], [2.906, 9.626, 16.774], [5.693, 3.439, 23.425], [2.302, 10.024, 19.67], [2.204, 8.694, 23.404], [3.963, 8.644, 21.452], [0.44, 2.143, 23.04], [6.644, 8.113, 15.086], [3.954, 7.396, 23.04], [1.714, 2.03, 19.1], [9.2, 8.692, 23.418], [5.806, 3.495, 16.248], [2.2, 6.255, 23.464], [2.187, 3.441, 23.407], [5.699, 10.056, 21.936], [0.389, 0.432, 19.196], [9.196, 0.996, 23.466], [3.948, 0.671, 21.646], [5.704, 8.693, 23.416], [4.078, 9.995, 18.416], [4.056, 6.993, 19.708], [5.699, 4.806, 21.948], [4.364, 5.146, 14.363], [3.696, 2.894, 19.347], [2.253, 4.496, 19.921], [5.838, 4.838, 17.795], [5.69, 0.996, 23.463], [4.243, 1.367, 18.181], [2.528, 7.127, 18.51], [7.443, 2.142, 23.048], [5.846, 3.143, 19.306], [9.195, 10.056, 21.938], [3.785, 4.153, 17.907], [9.202, 6.249, 23.47], [3.953, 3.392, 21.459], [0.553, 4.875, 17.814], [3.951, 5.918, 21.656], [0.989, 8.456, 16.669], [7.101, 5.32, 14.619], [8.515, 7.206, 19.544], [9.287, 4.712, 19.822], [9.186, 3.44, 23.423], [7.441, 3.389, 21.462], [2.197, 10.06, 21.932], [9.546, 2.025, 19.36], [0.445, 5.917, 21.655], [2.468, 5.49, 17.097], [10.632, 10.222, 17.393], [7.347, 1.789, 19.542], [5.451, 5.6, 19.715], [7.74, 10.565, 15.603], [9.015, 10.059, 19.805], [9.975, 0.596, 15.373], [5.292, 8.341, 19.054], [0.443, 8.642, 21.455], [7.451, 7.396, 23.047], [0.43, 3.604, 19.331], [7.453, 8.641, 21.457], [10.14, 2.38, 16.124], [1.053, 7.209, 13.537], [7.096, 10.602, 12.501], [1.463, 0.32, 15.008], [2.215, 7.058, 15.69], [4.085, 1.182, 15.404], [9.22, 6.011, 18.438], [0.451, 3.807, 15.224], [7.787, 5.549, 17.388], [2.117, 4.112, 15.736], [10.156, 7.202, 17.345], [7.81, 8.572, 17.332], [8.618, 6.79, 15.358], [10.347, 8.574, 15.082], [3.607, 9.358, 14.239], [4.679, 6.265, 17.006], [3.645, 9.338, 11.818], [5.889, 4.144, 14.39], [6.602, 2.132, 14.243], [4.5, 7.349, 14.991], [1.374, 9.077, 12.245], [3.804, 5.36, 12.417]]}, "notes_on_the_results": {"known_limit": "Where our DFT code holds a lanthanide's 4f shell in the core, it uses pslibrary's PAW files with an added f projector. That projector was set by agreement with VASP, so a repeat in VASP isn't wholly independent. "}, "run_times": ["melt and quench of 2 cells with the learned potential PET-MAD, 64 runs (166 atoms): 2,041 to 7,983 s each on 4 vCPUs (AMD EPYC, Intel Xeon).", "r²SCAN relaxation in our DFT code, 128 runs (166 atoms): 125 to 1,268 s each on 16 vCPUs (AMD EPYC, Intel Xeon).", "HSE06 single point in our DFT code, 4 runs (166 atoms): 578 to 921 s each on 16 vCPUs (AMD EPYC, Intel Xeon)."]}